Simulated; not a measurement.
{"film": "amorphous InGaZnO₄ of low density (5.24 g/cm³)", "defect": "one H in an oxygen vacancy", "method": "Plane-wave PAW DFT in VASP 6.6.1, with the potentials In_d, Ga_d_GW, Zn, O and H, at 450 eV, in a periodic amorphous cell of about 72 metal atoms, made self-consistent at the one k-point (¼, ¼, ¼). Each run begins with a rough one in PBEsol, which in a charged cell gives a BRMIX warning, as it starts from neutral atoms. Every run is a single point at a structure that r²SCAN relaxed in our DFT code, in a cell that a learned potential had quenched. A defect's structure is a minimum from a search about one site. It needn't be the lowest there, nor its charge the stable one. The cell has one defect for about 100 O, and a uniform background cancels any charge. Its O are matched to the perfect film's by the least movement, which also names any vacant site, and a distance from the defect is from the nearest of that site and its H. r²SCAN and LAK are meta-GGAs, and HSE06 is a screened hybrid. A hyperfine coupling, as ESR or ENDOR sees it, is between the cell's one unpaired electron and a nucleus, with the atoms at rest, scalar relativity and no spin–orbit coupling. It has an isotropic (Fermi contact) part and a dipolar one, and its principal values include both. The core's polarisation is included for O, and left out for the metals. The nuclear g-factors are 5.586 for ¹H, −0.758 for ¹⁷O, 1.231 for ¹¹⁵In, 1.344 for ⁶⁹Ga and 0.350 for ⁶⁷Zn, from PySCF's table. An atom's spin is that within its own sphere, so the atoms' spins add up to less than one, and H's small sphere holds only about 37% of a neutral H atom's. The spread is the share of the atoms over which the spin lies, by the participation ratio of their spins' sizes. The pattern's standard deviation is that in field of all the ESR lines together, resolved splittings included, from the couplings of all the cell's In, Ga and H, taken as those isotopes, over all directions, at a g of 2 and in a much greater field. It isn't one line's width, and where one nucleus gives most of it, ESR may see separate lines. In, Ga and Zn count as bonded to O within 2.65, 2.35 and 2.5 Å, and to H within 2.45, 2.2 and 2.25, and H to O within 1.3.", "film's_making": "The film is modelled by 8 cubic, periodic and stoichiometric cells of 168 atoms, with no surface and no hydrogen of their own. A learned potential cooled each from a melt, at 10 K/ps from 1,900 to 700 K, in a swollen box that it then released, which left it less dense, with wider voids. r²SCAN relaxed the cells to zero pressure, though a cube keeps a shear stress of about 1 GPa, and aged them: it put a vacancy (neutral, and +2) or a proton at each O, or a hydride beside each metal atom, relaxed, undid that and relaxed again, and kept any form that was over 0.04 eV lower with no O–O or metal–metal bond. A wider search can still find lower ones. A sputtered or ALD film isn't made so, and its structure may differ.", "known_errors": "Such a form is almost never the stable one, and many sites have none. Of about 2,100, 99% lay over the mean of the two neighbouring charges in HSE06, and a neutral H atom by 1.7 to 3.2 eV. In eight small radicals in r²SCAN, each element's largest principal values were on average within 3% of those of PySCF with all electrons. In another, whose spin lies in a p orbital of O, r²SCAN's isotropic part there was 50% too large, and HSE06's 4%. At a Zn with spin in its d shell, the core's term that is left out can exceed the isotropic coupling. In six defects' cells in r²SCAN, four k-points moved the largest isotropic coupling by at most 3%, though in three the gap closed, so a larger cell, which wasn't tried, might not hold the electron so. LAK's and HSE06's values are at r²SCAN's structure, and would differ at their own. No second code has repeated a film.", "lab_check": "Against the largest principal values at ten nuclei, of interstitial Zn in ZnSe, H in CaF₂, muonium in MgO and the radicals ZnH, GaO and InO, HSE06's median miss was 5%, with eight within 30%, which passes our bars of 15% and three quarters. r²SCAN's was 5%, and LAK's 6%. But the only Ga and In among them, in GaO and InO, were 46 and 68% too small in HSE06, 30 and 44% in r²SCAN, and 10 and 12% in LAK. We found no measured coupling of a vacancy, or in a film.", "series": "Hyperfine couplings: single H atoms in oxygen vacancies in amorphous InGaZnO₄ of low density (5.24 g/cm³)", "cell": {"name": "cell 7, site 142", "atoms_with_no_defect": "In24 Ga24 Zn24 O96", "side_Å": 13.43, "film's_density_g/cm³": 5.24}, "charge": "0", "hydrogen_is": "H on metal", "metals_about_the_vacant_site_in_the_perfect_film": "Ga2Zn2", "atoms_within_4_Å_of_the_defect_or_described_below,_by_their_numbers_in_this_cell,_xyz_in_Å": "the vacant site: -0.28 0.19 0.16; H 167: 0.00 0.00 0.00; Ga 37: 0.91 1.00 -0.81; Zn 59: -1.10 2.43 0.82; O 166: 0.19 2.70 -0.49; O 91: 2.70 0.69 -0.39; Ga 41: 0.46 -1.44 2.44; O 129: 0.27 0.26 3.01; O 163: 0.96 0.70 -2.66; O 106: -2.79 1.73 0.30; O 78: 1.74 -2.07 1.34; O 86: -1.09 -2.28 1.98; In 4: -1.25 -2.92 -0.06; Zn 64: 2.99 -1.25 0.05; O 156: 2.32 -1.82 -1.74; O 136: -2.27 0.89 -2.54; O 138: -2.98 -1.86 -0.46; Zn 58: -2.80 -0.85 -2.02; Ga 32: 1.86 -0.80 -3.17; Ga 44: -3.13 2.07 -1.46; O 92: -2.71 -0.01 3.07; O 141: -1.76 2.89 2.57; In 7: -3.49 -5.37 -0.72; Ga 47: -4.68 -2.60 -0.73; O 143: -1.60 -4.94 -0.11", "electrons": "one more than O²⁻, OH⁻, H⁻ and H₂ need", "spin's_spread": {"r²SCAN": 0.026, "LAK": 0.027, "HSE06": 0.022}, "atom_with_the_most_spin_in_its_sphere": {"r²SCAN": "In 4", "LAK": "In 4", "HSE06": "In 4"}, "nuclei,_which_are_any_H_and_the_atoms_with_the_most_spin_or_contact_density": [{"nucleus": "¹H of atom 167", "neighbours_(and_how_many_O_each_metal_has)": "Ga at 1.57 Å (3 O); nearest O at 2.75 and 2.81 Å", "spin_in_s,_p_and_d": {"r²SCAN": "0.004 0.000 0.000", "LAK": "0.005 0.000 0.000", "HSE06": "0.003 0.000 0.000"}, "isotropic_coupling_MHz": {"r²SCAN": 17.0, "LAK": 18.3, "HSE06": 12.8}, "principal_values_MHz": {"r²SCAN": [14.4, 14.6, 22.2], "LAK": [15.6, 15.9, 23.4], "HSE06": [10.0, 10.2, 18.3]}}, {"nucleus": "¹¹⁵In of atom 4", "neighbours": "O at 2.05, 2.07 and 2.14 Å; nearest metal Zn at 3.25 Å", "from_the_defect_Å": 3.18, "in_the_perfect_film": "O at 2.06, 2.10, 2.11, 2.13 and 2.25 Å; nearest metal Ga at 2.86 Å", "moved_from_there_Å": 1.73, "spin_in_s,_p_and_d": {"r²SCAN": "0.179 0.105 -0.002", "LAK": "0.188 0.107 -0.007", "HSE06": "0.206 0.102 0.002"}, "isotropic_coupling_MHz": {"r²SCAN": 5693, "LAK": 5910, "HSE06": 5869}, "principal_values_MHz": {"r²SCAN": [5589, 5590, 5899], "LAK": [5801, 5802, 6129], "HSE06": [5760, 5762, 6085]}}, {"nucleus": "¹⁷O of atom 143", "neighbours_(and_how_many_O_each_metal_has)": "Zn at 1.97 Å (4 O), In at 2.04 Å (5 O), In at 2.05 Å (3 O)", "from_the_defect_Å": 5.2, "in_the_perfect_film": "Zn at 1.97 Å (4 O), In at 2.05 Å (5 O), In at 2.06 Å (5 O)", "moved_from_there_Å": 0.2, "spin_in_s,_p_and_d": {"r²SCAN": "0.008 0.070 0.000", "LAK": "0.008 0.071 0.000", "HSE06": "0.009 0.069 0.000"}, "isotropic_coupling_MHz": {"r²SCAN": -68.0, "LAK": -69.8, "HSE06": -71.6}, "principal_values_MHz": {"r²SCAN": [-54.1, -54.4, -95.5], "LAK": [-56.7, -56.9, -95.7], "HSE06": [-57.5, -57.8, -99.4]}}, {"nucleus": "¹⁷O of atom 138", "neighbours_(and_how_many_O_each_metal_has)": "Ga at 1.87 Å (4 O), Zn at 1.88 Å (4 O), In at 2.07 Å (3 O)", "from_the_defect_Å": 3.45, "in_the_perfect_film": "Ga at 1.85 Å (5 O), Zn at 1.85 Å (4 O), In at 2.11 Å (5 O)", "moved_from_there_Å": 0.15, "spin_in_s,_p_and_d": {"r²SCAN": "0.005 0.047 0.000", "LAK": "0.006 0.051 0.000", "HSE06": "0.006 0.048 0.000"}, "isotropic_coupling_MHz": {"r²SCAN": -48.6, "LAK": -50.2, "HSE06": -50.2}, "principal_values_MHz": {"r²SCAN": [-38.9, -39.2, -67.6], "LAK": [-41.0, -41.2, -68.6], "HSE06": [-40.2, -40.6, -69.8]}}, {"nucleus": "⁶⁹Ga of atom 37", "neighbours": "O at 1.86, 1.88 and 1.88 Å; H at 1.57 Å; nearest metal Zn at 2.96 Å", "from_the_defect_Å": 1.57, "in_the_perfect_film": "O at 1.83, 1.85, 1.85 and 1.90 Å; nearest metal Zn at 2.85 Å", "moved_from_there_Å": 0.21, "spin_in_s,_p_and_d": {"r²SCAN": "0.003 0.005 0.001", "LAK": "0.004 0.005 0.001", "HSE06": "0.003 0.004 0.001"}, "isotropic_coupling_MHz": {"r²SCAN": 57.4, "LAK": 65.1, "HSE06": 54.6}, "principal_values_MHz": {"r²SCAN": [54.1, 54.3, 63.7], "LAK": [61.4, 61.6, 72.3], "HSE06": [51.7, 51.9, 60.3]}}, {"nucleus": "⁶⁹Ga of atom 47", "neighbours": "O at 1.82, 1.87, 1.89 and 1.90 Å; nearest metal Zn at 2.88 Å", "from_the_defect_Å": 5.29, "in_the_perfect_film": "O at 1.84, 1.85, 1.92, 1.95 and 2.33 Å; nearest metal Zn at 3.01 Å", "moved_from_there_Å": 0.48, "spin_in_s,_p_and_d": {"r²SCAN": "0.003 0.002 0.002", "LAK": "0.002 0.002 0.002", "HSE06": "0.003 0.003 0.001"}, "isotropic_coupling_MHz": {"r²SCAN": 50.2, "LAK": 45.4, "HSE06": 46.8}, "principal_values_MHz": {"r²SCAN": [47.5, 48.5, 54.6], "LAK": [42.6, 43.4, 50.3], "HSE06": [44.2, 45.0, 51.3]}}, {"nucleus": "¹¹⁵In of atom 7", "neighbours": "O at 2.04, 2.09, 2.10, 2.11 and 2.26 Å; nearest metal Zn at 2.85 Å", "from_the_defect_Å": 6.44, "in_the_perfect_film": "O at 2.05, 2.07, 2.12, 2.17 and 2.18 Å; nearest metal Zn at 2.85 Å", "moved_from_there_Å": 0.18, "spin_in_s,_p_and_d": {"r²SCAN": "0.002 0.002 0.001", "LAK": "0.002 0.002 0.001", "HSE06": "0.002 0.002 0.001"}, "isotropic_coupling_MHz": {"r²SCAN": 62.5, "LAK": 51.6, "HSE06": 61.1}, "principal_values_MHz": {"r²SCAN": [58.7, 59.8, 69.1], "LAK": [47.8, 48.9, 58.3], "HSE06": [57.3, 58.2, 67.6]}}], "ESR_pattern's_standard_deviation_mT": {"whole": {"r²SCAN": 584.4, "LAK": 606.7, "HSE06": 602.5}, "without_the_nucleus_that_adds_most": {"r²SCAN": 9.6, "LAK": 7.7, "HSE06": 8.6}}, "run_times": ["r²SCAN single point with spin, and hyperfine couplings, in VASP (168 atoms): 1,674 s on 16 vCPUs (Intel Xeon).", "LAK single point with spin, and hyperfine couplings, in VASP (168 atoms): 1,669 s on 16 vCPUs (AMD EPYC).", "HSE06 single point with spin, and hyperfine couplings, in VASP (168 atoms): 4,102 s on 32 vCPUs (AMD EPYC)."]}